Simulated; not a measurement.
{"reaction": "Ni(CO)3(N2) → Ni(CO)3 + N2", "what": "Loss of N2 from tricarbonyl(dinitrogen)nickel as a neutral molecule, in the gas", "ligands": {"CO": "carbonyl", "N2": "dinitrogen"}, "about": "Each species is calculated as one uncharged molecule in vacuum, in its lowest form found, whatever its form in a real solid, liquid or vapour. Molecules are chosen to fill series, and some have never been made.", "series": ["Loss of L from Ni(CO)3L as a neutral molecule, in the gas"], "method": {"program": "The DFT code, in Gaussian basis sets, with all electrons and scalar relativity (X2C).", "structures": "Shapes, conformers and spins were searched with the learned potential OrbMol-v2. The lowest few of each spin were then relaxed in PBE0-D3(BJ), which also gave the harmonic vibrations. That used x2c-TZVPPall on C and H, and the energies' basis on other atoms.", "energies": "Single points on those structures, each with a search for lower electronic states, in x2c-TZVPPall (quadruple zeta from K on) with added diffuse functions, and with no counterpoise correction. Open shells are unrestricted, and so is a singlet where that lowers it. Each species has the spin that is lowest in ωB97M-V, which is the main method. ωB97M(2) is a double hybrid.", "CCSD(T)": "On restricted Hartree–Fock orbitals, in x2c-TZVPPall, plus MP2's change on going to x2c-QZVPPall with added diffuse functions. Hf to Hg instead have cc-pwCVTZ-PP and cc-pwCVQZ-PP, with core potentials. The valence is correlated, with any shells just under it, and the rest is frozen. It isn't extrapolated to a complete basis.", "thermal_terms": "An ideal gas at 1 bar, of rigid rotors with PBE0-D3(BJ)'s unscaled harmonic vibrations. The entropy of modes under about 100 cm⁻¹ is damped by Grimme's formula. Only one conformer counts, so entropies and free energies of floppy molecules are rough. All the methods share these terms, and the spin–orbit shift.", "charges_and_bond_orders": "Intrinsic charges and spin populations come from the DFT code's own form of intrinsic atomic orbitals, and bond orders are Wiberg–Mayer indices in similar orbitals.", "spin_orbit_coupling": "Only degenerate radicals' first-order lowering is counted, from their PBE0 orbitals, or for a free atom from the DFT code's built-in PBE atom."}, "check_against_measurements": "On 25 measured binding enthalpies of neutral ligands (mostly CO on transition metals, and amines and ethers on group 13), ωB97M-V is off by a mean of 13 kJ/mol (12%), and misses the marks that were set beforehand. Its changes between like molecules are 52% off, and 23 of the 27 clear ones have the right sign. The other methods' mean errors are PBE0-D3(BJ) 14% (a miss), r²SCAN-D4 17% (a miss), ωB97M(2) 27% (a miss), CCSD(T) 9.9% on 18. CCSD(T)'s leaves out 2 cases with a free Cu atom or opposed spins, withheld by a rule made after this check showed that such values can be far off.", "check_of_the_search": "Of 139 random reactions that were searched again, with 2.5 times the effort and other random starts, 0 of 263 species and 2 of 32 saddles came out over 4 kJ/mol lower. The largest fall in a barrier was 41 kJ/mol (13%). The reaction enthalpies moved by a mean of 0.1 kJ/mol (0.04%). That leaves out 1 whose repeat hadn't ended.", "products_less_reactants": {"enthalpy_at_298_K_kJ_per_mol": {"ωB97M-V": 17.3, "PBE0-D3(BJ)": 28.2, "r²SCAN-D4": 50.6, "ωB97M(2)": 71.3, "CCSD(T)": 40.9}, "agreement": "The 5 values agree on its sign. They span 54 kJ/mol, or 312% of ωB97M-V's.", "its_parts_kJ_per_mol": {"ωB97M-V electronic energy": 22.1, "spin–orbit shift": 0.0, "PBE0-D3(BJ) zero-point energy": -6.4, "heating to 298 K": 1.5}, "PBE0-D3(BJ)_entropy_at_298_K_J_per_mol_K": 135, "ωB97M-V_Gibbs_energy_at_1_bar_kJ_per_mol": {"298 K": -23, "500 K": -51, "700 K": -79}, "D3(BJ)_dispersion's_part_of_PBE0's_value_kJ_per_mol": 7.4}, "the_broken_bond_in_PBE0-D3(BJ)": {"ligand": "N2", "distances_Å": {"Ni–N": 1.919}, "bond_order": 0.29, "relaxed_force_constant_N_per_m": 96, "ligand's_intrinsic_charge_e": -0.06, "ligand's_Bader_charge_e": -0.1, "electronic_energy_to_part_the_unrelaxed_fragments_kJ_per_mol": 65, "their_relaxation_afterwards_kJ_per_mol": {"the rest": -32, "the ligand": 0}}, "repeat_with_ωB97M-V's_structures": {"reaction": {"enthalpy_at_298_K_kJ_per_mol": {"ωB97M-V": 18.3, "PBE0-D3(BJ)": 27.2, "r²SCAN-D4": 48.0, "ωB97M(2)": 68.4}, "change_from_the_first_kJ_per_mol": {"ωB97M-V electronic energy": 0.9, "zero-point energy": 0.5}}}, "ceilings_on_the_rate": {"method": "A rough ceiling, as no path was searched: the equilibrium constant, times the rate at which the two products would rejoin if every collision of hard spheres 5 Å across did so, and at most kT/h. A barrier to rejoining, a change of spin or the need to line up makes the real rate lower, perhaps by powers of ten. It's the forward rate alone, in the high-pressure limit, so a small molecule at a reactor's pressure can be far slower, and a surface far faster. The rates aren't checked against measurements, and an error of 10 kJ/mol changes one 8-fold at 300 °C. The methods share their entropies, whose error can be tenfold too, and isn't in the spread.", "200 °C": {"log10_of_the_rate_per_s": {"ωB97M-V": 13.0, "PBE0-D3(BJ)": 13.0, "r²SCAN-D4": 11.5, "ωB97M(2)": 9.2, "CCSD(T)": 12.5}, "spread_across_methods_in_powers_of_ten": 3.8, "at the cap that kT/h sets": ["ωB97M-V", "PBE0-D3(BJ)"]}, "300 °C": {"log10_of_the_rate_per_s": {"ωB97M-V": 13.1, "PBE0-D3(BJ)": 13.1, "r²SCAN-D4": 12.4, "ωB97M(2)": 10.5, "CCSD(T)": 13.1}, "spread_across_methods_in_powers_of_ten": 2.6, "at the cap that kT/h sets": ["ωB97M-V", "PBE0-D3(BJ)", "CCSD(T)"]}, "400 °C": {"log10_of_the_rate_per_s": {"ωB97M-V": 13.1, "PBE0-D3(BJ)": 13.1, "r²SCAN-D4": 13.1, "ωB97M(2)": 11.5, "CCSD(T)": 13.1}, "spread_across_methods_in_powers_of_ten": 1.7, "at the cap that kT/h sets": ["ωB97M-V", "PBE0-D3(BJ)", "CCSD(T)"]}}, "species": [{"species": "Ni(CO)3(N2)", "name": "tricarbonyl(dinitrogen)nickel", "formula": "C3N2NiO3", "spin": "singlet", "starts_relaxed": {"by the learned potential": 16, "by DFT, until clearly higher": 1}, "in_PBE0-D3(BJ)": {"bonds_to_the_centre": [{"ligand": "CO", "count": 3, "distances_Å": {"Ni–C": 1.797}, "bond_order": 0.65, "relaxed_force_constant_N_per_m": 226, "ligand's_intrinsic_charge_e": -0.19}, {"ligand": "N2", "count": 1, "distances_Å": {"Ni–N": 1.919}, "bond_order": 0.29, "relaxed_force_constant_N_per_m": 96, "ligand's_intrinsic_charge_e": -0.06}], "angles_degrees": {"C–Ni–C": [111], "C–Ni–N": [108]}, "centre's_charge_e": {"intrinsic": 0.64, "Bader": 0.53}, "dipole_moment_D": 0.96, "highest_filled_level_eV": -7.37, "orbital_gap_eV": 5.96, "zero_point_energy_kJ_per_mol": 83.4, "entropy_at_298_K_J_per_mol_K": 413, "strongest_harmonic_infrared_bands_[cm⁻¹,km/mol]": [[388, 26], [461, 96], [2135, 2180], [2195, 283], [2408, 157]], "atoms_Å": "Ni 0.000 0.000 0.000; C 0.425 -1.745 -0.061; O 0.759 -2.826 -0.129; C -0.024 0.708 -1.651; O 0.034 1.139 -2.699; C 1.140 0.897 1.061; O 1.915 1.442 1.684; N -1.762 0.158 0.744; N -2.767 0.246 1.168"}}, {"species": "Ni(CO)3", "name": "tricarbonylnickel", "formula": "C3NiO3", "spin": "singlet", "starts_relaxed": {"by the learned potential": 16, "by DFT, until clearly higher": 3}, "in_PBE0-D3(BJ)": {"bonds_to_the_centre": [{"ligand": "CO", "count": 3, "distances_Å": {"Ni–C": 1.783}, "bond_order": 0.69, "relaxed_force_constant_N_per_m": 247, "ligand's_intrinsic_charge_e": -0.16}], "angles_degrees": {"C–Ni–C": [120]}, "centre's_charge_e": {"intrinsic": 0.48, "Bader": 0.46}, "dipole_moment_D": 0.0, "highest_filled_level_eV": -7.44, "orbital_gap_eV": 4.66, "zero_point_energy_kJ_per_mol": 62.2, "entropy_at_298_K_J_per_mol_K": 357, "strongest_harmonic_infrared_bands_[cm⁻¹,km/mol]": [[485, 182], [516, 21], [2128, 2682]], "atoms_Å": "Ni 0.000 0.000 0.000; C 0.819 -1.039 -1.196; O 1.339 -1.700 -1.957; C 0.043 1.773 -0.182; O 0.070 2.902 -0.297; C -0.860 -0.735 1.378; O -1.407 -1.203 2.255"}}, {"species": "N2", "name": "nitrogen", "formula": "N2", "smiles": "N#N", "spin": "singlet"}], "run_times": ["search over shapes, conformers and spins, with the learned potential OrbMol-v2, 3 runs (2 to 9 atoms): 12 to 28 s each on 4 vCPUs (AMD EPYC).", "PBE0-D3(BJ) relaxations and vibrations, in the DFT code, 3 runs (2 to 9 atoms): 4 to 628 s each on 4 vCPUs (AMD EPYC).", "single points in four functionals, with PBE0's charges and bond orders, in the DFT code, 5 runs (2 to 9 atoms): 9 to 124 s each on 4 vCPUs (AMD EPYC, Intel Xeon).", "CCSD(T) in a triple-zeta basis, and MP2 in a quadruple-zeta one, in the DFT code (9 atoms): 151 s on 16 vCPUs (AMD EPYC).", "CCSD(T) in a triple-zeta basis, and MP2 in a quadruple-zeta one, in the DFT code (7 atoms): 88 s on 8 vCPUs (AMD EPYC).", "CCSD(T) in a triple-zeta basis, and MP2 in a quadruple-zeta one, in the DFT code (2 atoms): 3 s on 4 vCPUs (AMD EPYC).", "PBE0-D3(BJ) single points of the two unrelaxed fragments, in the DFT code (7 atoms): 14 s on 4 vCPUs (AMD EPYC).", "ωB97M-V relaxation and vibrations, in the DFT code, 2 runs (7 to 9 atoms): 781 to 816 s each on 8 vCPUs (Intel Xeon).", "ωB97M-V relaxation and vibrations, in the DFT code (2 atoms): 14 s on 4 vCPUs (Intel Xeon)."]}